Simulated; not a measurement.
{"formula": "Au4Ga4Sn3", "space_group": "Immm", "property": "relaxed structure and formation energy", "method": {"name": "r²SCAN", "program": "dft", "known_error": "On alloys and other crystals with few anions or none in our tests, it missed measured formation enthalpies by 0.05 eV per atom and volumes by 1.5% on average. Its competing phases and elements may have used any of our builds. Put on one zero, their energies agreed within 0.13 meV per atom in nine of ten, but about one magnetic run in fifty ended in another state."}, "notes": ["A learned potential took the relaxation's first steps, and DFT finished it. No distortion of lower symmetry was looked for, except any that an order of spins or orbitals brings, so the crystal may be unstable against one.", "The values with spin–orbit coupling rest on a further run, with no atom moved. All the others leave it out.", "The hull is built from a list of measured and predicted phases of these elements, in the same method. Most of those were relaxed by a learned potential and then loosely by DFT, which in a few left the potential's cell as it was.", "In our tests the cohesive energies of 22 transition metals missed by 0.4 eV per atom on average, and a compound carries its elements' errors in proportion.", "The states at the Fermi level are averaged over about 0.1 eV.", "A label such as Au1 counts that element's sites, in the structure's order.", "The formation energy is relative to fcc Au, α-Ga and grey Sn.", "Our list of phases has no other structure of this formula, so none was compared.", "r²SCAN puts grey tin, the reference for Sn, about 0.1 eV per atom too far below white tin, the metal (against the real difference in Mehl et al., arXiv:2010.07168). So a metal's formation energy can be about 0.1 eV too high for each Sn atom, as our fit to measured intermetallics also finds, with a wide scatter. That changes its energy above the hull only where elemental Sn is a competing phase."], "values": {"formation_energy_eV_per_atom": -0.078, "energy_above_hull_meV_per_atom": 101, "cohesive_energy_eV_per_atom": 3.24, "band_gap_eV": 0.0, "states_at_fermi_level_per_eV_per_atom": 0.39, "unenhanced_sommerfeld_coefficient_mJ_per_K2_per_mol_of_atoms": 0.92, "density_g_per_cm3": 10.6, "volume_Å3_per_atom": 20.27, "magnetic_order": "none", "formation_energy_with_spin_orbit_eV_per_atom": -0.088, "band_gap_with_spin_orbit_eV": 0.0, "states_at_fermi_level_with_spin_orbit_per_eV_per_atom": 0.4, "dimensions_of_bonding": 3, "is_polar": false, "nearest_neighbours_Å": {"Au–Ga": 2.6, "Au–Sn": 2.94, "Sn–Sn": 3.04}, "neighbours": {"Au1": "2 Ga at 2.60 Å (156° apart) and 6 Sn (2 at 2.94 and 4 at 3.05 Å)", "Au2": "6 Ga (4 at 2.64 and 2 at 2.76 Å) and 3 Sn (2 at 3.15 and 1 at 3.17 Å)", "Ga": "4 Au (1 at 2.60, 2 at 2.64 and 1 at 2.76 Å), 2 Ga at 2.93 Å and 2 Sn at 3.20 Å", "Sn1": "6 Au (4 at 2.94 and 2 at 3.17 Å)", "Sn2": "1 Sn at 3.04 Å, 6 Au (4 at 3.05 and 2 at 3.15 Å) and 4 Ga at 3.20 Å"}, "shortest_distances_of_other_pairs_Å": {"Au–Au": 3.61}, "lowest_mixture_of_other_formulas": [{"formula": "Au2Ga2Sn", "space_group": "P6_3/mmc", "share_of_atoms": 0.909, "formation_energy_eV_per_atom": -0.197, "structure_is_by_analogy": true}, {"formula": "Sn", "share_of_atoms": 0.091}], "energy_above_that_mixture_meV_per_atom": 101}, "structure": {"cell": {"a": 3.86, "b": 8.04, "c": 14.372}, "sites": [["Au", "4g", 0, 0.2245, 0], ["Au", "4i", 0, 0, 0.2793], ["Ga", "8l", 0, 0.2909, 0.1767], ["Sn", "2c", 0.5, 0.5, 0], ["Sn", "4j", 0.5, 0, 0.1059]], "relaxed_in": "r²SCAN", "before_relaxation": {"source": "a calculated one from the Alexandria database", "space_group": "Immm", "cell": {"a": 3.931, "b": 8.086, "c": 14.556}, "sites": [["Au", "4g", 0, 0.218, 0], ["Au", "4i", 0, 0, 0.2789], ["Ga", "8l", 0, 0.2926, 0.1753], ["Sn", "2c", 0.5, 0.5, 0], ["Sn", "4j", 0.5, 0, 0.1081]]}}, "notes_on_the_results": {"notes": ["No lower state came from starting with parallel spins."]}, "run_times": {"relaxation_and_ground_state": ["The learned potential PET-MAD, first guess at the structure, which DFT may not use (11 atoms): 11 s on 4 vCPUs (Intel Xeon).", "r²SCAN single point, 5 runs (11 atoms): from 10 s (135 k-points, light settings) to 40 s (135 k-points, spin-polarised, light settings) on 4 vCPUs (AMD EPYC), summing to 2.1 min.", "r²SCAN relaxation, 2 runs (11 atoms): 11 s (192 k-points, 4 steps) and 17 s (400 k-points, 5 steps) on 16 vCPUs (AMD EPYC).", "r²SCAN single point with band energies (11 atoms, 225 k-points, bands at 193 k-points): 17 s on 16 vCPUs (AMD EPYC).", "r²SCAN single point with density of states (11 atoms, 80 k-points, 640-point k-mesh for the density of states): 10 s on 16 vCPUs (AMD EPYC).", "r²SCAN+SOC single point with density of states (11 atoms, 80 k-points, 640-point k-mesh for the density of states): 37 s on 16 vCPUs (AMD EPYC).", "Together these used 34 vCPU-minutes."]}}